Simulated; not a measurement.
{"formula": "Ba3Nb6Si4O26", "space_group": "P-62m", "property": "refractive index and optical absorption", "method": {"name": "r²SCAN by independent particles, moved to HSE06's gap, without excitons, local fields, phonons or spin–orbit coupling", "program": "dft", "known_error": "In our tests on 54 crystals with direct gaps over 1.2 eV, it missed the refractive index measured below the gap by 3% on average, while Abbe numbers were about a quarter too high, and absorption near the edge was often only half the measured."}, "notes": ["The onsets share the error of HSE06's gap. In our tests on 25 oxides of early transition metals to which it gave 2 to 4 eV, HSE06 missed the measured gap, mostly an edge of absorption, by 0.4 eV on average, and was usually too wide.", "The remaining notes are on the crystal's structure and ground state.", "The gap in r²SCAN is typically 20 to 30% too narrow, by our tests."], "values": {"refractive_index_at_long_wavelengths": 2.0, "electronic_permittivity": 4.02, "refractive_index_at_589_nm": 2.07, "refractive_index_at_589_nm_by_polarisation": {"across c": 2.02, "along c": 2.16}, "birefringence_at_long_wavelengths": 0.118, "birefringence_at_589_nm": 0.142, "abbe_number": 22, "onset_of_direct_absorption_at_1_per_μm_eV": 4.24, "onset_above_band_gap_eV": 0.36, "onset_of_direct_absorption_at_10_per_μm_eV": 4.63, "direct_absorption_at_589_nm_per_μm": 0, "efficiency_of_an_ideal_solar_cell_0.5_μm_thick_by_direct_absorption_percent": 0.0}, "structure": {"cell": {"a": 9.05, "c": 7.713}, "sites": [["Ba", "3f", 0.3978, 0, 0], ["Nb", "6i", 0.7619, 0, 0.2565], ["Si", "4h", "1/3", "2/3", 0.2924], ["O", "2d", "1/3", "2/3", 0.5], ["O", "3f", 0.7746, 0, 0], ["O", "3g", 0.7156, 0, 0.5], ["O", "6i", 0.1772, 0, 0.2703], ["O", "12l", 0.1837, 0.696, 0.2138]], "relaxed_in": "r²SCAN", "starting_structure": "a measured one from the Crystallography Open Database"}, "ground_state": {"method": "r²SCAN", "program": "dft", "energy_above_hull_meV_per_atom": 0, "magnetic_order": "none"}, "notes_on_the_results": {"notes": ["Every transition is moved up by 0.95 eV, which makes the least direct gap 3.88 eV, as in HSE06. That is also its band gap.", "The transition across r²SCAN's least direct gap, at Γ, is forbidden or nearly so: its Kane energy 2|p|²/m is under 0.01 eV. The first transition at that point whose mean Kane energy is 1 eV or more lies 0.73 eV higher.", "Direct absorption that is under 1 per μm, but can still matter in a thick piece, begins at the least direct gap of 3.88 eV.", "Some polarisation reaches 1 per μm at 4.17 eV, and at 4.50 eV all of them do, a spread of 0.33 eV. By axis, it is first reached at 4.50 eV across c and 4.17 eV along c.", "Up to 11 eV, the mean ε₂, smoothed, has peaks of 5.8 at 5.5 eV, 7.0 at 6.3 eV and 4.3 at 10.2 eV."]}, "run_times": {"this_property": ["HSE06 single point with band energies (39 atoms, 3×3×3 k-mesh, bands at 1 k-point): 77 s on 16 vCPUs (AMD EPYC).", "r²SCAN single point with independent-particle optics, 2 runs (39 atoms, 36 k-points): 73 s (1 k-point for the optics, 106 empty bands) and 27 min (162 empty bands) on 4 vCPUs (AMD EPYC).", "Together these used 2.2 vCPU-hours."]}}